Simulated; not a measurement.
{"material": "amorphous Ga₀.₈Ba₀.₂O₁.₄ on 4H-SiC", "family": "amorphous insulators on GaN and silicon carbide", "design": {"channel": "4H-SiC", "host": "Ga", "guest": "Ba", "share": 0.2, "nitrogen": 0}, "what": "one cell of amorphous Ga₀.₈Ba₀.₂O₁.₄", "formula": "Ba10Ga40O70", "method": "Quenched from the melt with the learned potential PET-MAD, which also gave the vibrations, and relaxed with its cell in r²SCAN (our DFT code). The gap with vibrations is from one snapshot, so its difference from the gap at rest is noisy. A gap is at Γ. It passes over one filled level for every 20 anions, and up to as many empty ones that are spread over fewer than ten atoms. The optical permittivity is from r²SCAN in VASP.", "check_against_measurements": {"summary": "Barriers for holes were compared with 18 photoemission values from three groups, mostly of simple oxides on GaN. A change of insulator within one group's values was 0.63 eV off, against 1.03 eV for predicting no change, but among the metal oxides alone it was hardly better than predicting no change. Barriers for electrons failed the same check (1.6 eV off, no better than no change), and oxynitrides, the interface's own dipole and the other properties are unchecked.", "properties": {"barrier for holes": {"bar": "missed, with an error in a change of 0.63 eV, where 0.5 was allowed and predicting no change gives 1.03", "least_change_taken_as_resolved": "0.65 eV"}}, "failed": {"barrier for electrons": "an error in a change of 1.63 eV, against a bar of 0.50 and 1.60 for predicting no change"}}, "known_limit": "Against 12 measured cases on GaN and SiC, ten of this method's conduction edges were within about 0.8 eV, as often high as low. MgO's was about 3 eV too low, and that of an oxide of Al and Ti 1.5 eV too high. So a change in the barrier for electrons between insulators was no better than predicting none.", "caveats": ["By our own rule, a cell is partly crystallised if its cations' strongest Bragg peak is over half a perfect crystal's. Glassy ones have 0.15 to 0.4 of it, and some lie between.", "The hybrid's gaps of these glasses can miss those of real films by about 2 eV either way. Silica's is 9.9 eV against a measured 8.9 (Afanas'ev and Stesmans, 2000), and MgO's barriers on GaN are 2.3 eV for holes and 0.1 for electrons, against a measured 1.2 and 2.8 (Supardan and colleagues, 2019)."], "quench_ps": 14.4, "partly_crystallised": false, "density_g_cm3": 4.876, "optical_permittivity_zz": 3.138, "gap_ev": {"r2scan": 3.093, "hse06": 4.204, "dielectric_dependent_pbe0": 5.608, "dielectric_dependent_pbe0_with_vibrations": 5.294}, "cations": {"Ba": {"anions_around": 6.4, "median_bond_angstrom": 2.823}, "Ga": {"anions_around": 4.2, "median_bond_angstrom": 1.86}}, "largest_force_left_ev_angstrom": 0.039, "structure_from_learned_potential": {"lattice_angstrom": [[12.166, 0.0, 0.0], [0.0, 12.166, 0.0], [0.0, 0.0, 12.166]], "sites_fractional": [["Ga", 0.2413, 0.0542, 0.1661], ["Ga", 0.1315, 0.1687, 0.3748], ["Ga", 0.6507, 0.8947, 0.001], ["Ba", 0.8492, 0.2637, 0.7909], ["Ga", 0.4052, 0.1618, 0.2895], ["O", 0.1334, 0.4902, 0.0281], ["O", 0.9713, 0.4433, 0.8442], ["O", 0.1153, 0.8455, 0.8041], ["O", 0.0421, 0.0949, 0.2746], ["Ga", 0.3212, 0.4009, 0.3584], ["O", 0.0876, 0.705, 0.1262], ["Ga", 0.9713, 0.5957, 0.1267], ["O", 0.3033, 0.5676, 0.1374], ["O", 0.6866, 0.3764, 0.1474], ["Ga", 0.9756, 0.3905, 0.3121], ["Ga", 0.2228, 0.3147, 0.7557], ["O", 0.3882, 0.1061, 0.1434], ["Ga", 0.5233, 0.7248, 0.8592], ["O", 0.9158, 0.4553, 0.0649], ["Ga", 0.3755, 0.627, 0.2541], ["O", 0.1931, 0.92, 0.1327], ["O", 0.177, 0.3112, 0.9013], ["O", 0.6445, 0.0518, 0.5209], ["O", 0.521, 0.2229, 0.9931], ["O", 0.069, 0.3023, 0.4059], ["O", 0.0278, 0.6532, 0.7577], ["Ga", 0.1747, 0.7926, 0.2151], ["O", 0.4322, 0.3059, 0.3132], ["Ga", 0.0338, 0.9712, 0.3653], ["O", 0.6877, 0.8637, 0.3749], ["O", 0.4343, 0.6849, 0.969], ["O", 0.5108, 0.9469, 0.0144], ["Ga", 0.9295, 0.5868, 0.8522], ["O", 0.007, 0.9818, 0.6767], ["O", 0.1569, 0.159, 0.0959], ["O", 0.3925, 0.5321, 0.3674], ["O", 0.1146, 0.0529, 0.8803], ["O", 0.4728, 0.8705, 0.5194], ["Ga", 0.6808, 0.5325, 0.8696], ["Ga", 0.956, 0.0572, 0.5568], ["O", 0.7918, 0.5902, 0.7871], ["Ga", 0.7825, 0.0865, 0.0336], ["Ga", 0.1236, 0.1799, 0.946], ["Ga", 0.5305, 0.6367, 0.6478], ["Ga", 0.3077, 0.511, 0.5994], ["Ga", 0.6248, 0.8967, 0.502], ["Ba", 0.5246, 0.8631, 0.2371], ["Ba", 0.2506, 0.8275, 0.503], ["Ga", 0.0673, 0.6245, 0.6097], ["O", 0.8459, 0.6459, 0.1969], ["O", 0.6428, 0.8154, 0.8671], ["O", 0.6768, 0.3858, 0.8802], ["O", 0.2601, 0.3997, 0.5017], ["Ba", 0.6122, 0.4522, 0.3328], ["O", 0.7796, 0.9586, 0.9446], ["O", 0.5197, 0.081, 0.3366], ["Ga", 0.748, 0.265, 0.5519], ["Ba", 0.0109, 0.8844, 0.9981], ["O", 0.7619, 0.0522, 0.7537], ["O", 0.4945, 0.0336, 0.7175], ["O", 0.2235, 0.3747, 0.2459], ["O", 0.7909, 0.3951, 0.6147], ["Ba", 0.2325, 0.6271, 0.8839], ["Ba", 0.502, 0.356, 0.7424], ["O", 0.5615, 0.5877, 0.7931], ["Ga", 0.6166, 0.3387, 0.0155], ["Ga", 0.7474, 0.9067, 0.7857], ["O", 0.4483, 0.7551, 0.7255], ["O", 0.8568, 0.4399, 0.388], ["O", 0.5189, 0.6392, 0.2007], ["O", 0.7739, 0.2346, 0.0048], ["Ga", 0.5455, 0.1575, 0.4672], ["O", 0.9034, 0.9664, 0.4397], ["Ga", 0.49, 0.8896, 0.6694], ["O", 0.9092, 0.0539, 0.1079], ["Ga", 0.1752, 0.5002, 0.1745], ["Ga", 0.7704, 0.6842, 0.0739], ["O", 0.6467, 0.8867, 0.6579], ["Ga", 0.8797, 0.4784, 0.5317], ["Ga", 0.523, 0.0893, 0.0584], ["O", 0.6566, 0.2598, 0.4308], ["O", 0.8492, 0.8056, 0.7292], ["Ga", 0.3675, 0.1107, 0.6643], ["O", 0.6613, 0.0607, 0.1243], ["Ba", 0.3358, 0.3274, 0.0609], ["Ba", 0.7585, 0.0837, 0.3213], ["O", 0.663, 0.6042, 0.0026], ["Ga", 0.6399, 0.0775, 0.6738], ["O", 0.2824, 0.4538, 0.741], ["Ga", 0.8265, 0.341, 0.1063], ["O", 0.6564, 0.6745, 0.5813], ["O", 0.26, 0.1148, 0.3121], ["O", 0.4989, 0.4452, 0.0192], ["O", 0.2699, 0.994, 0.666], ["Ga", 0.7811, 0.6802, 0.6639], ["O", 0.3381, 0.2181, 0.7643], ["O", 0.6489, 0.2283, 0.6643], ["Ga", 0.5135, 0.5888, 0.0583], ["O", 0.2211, 0.6321, 0.5972], ["O", 0.3074, 0.7601, 0.285], ["O", 0.8744, 0.1807, 0.5554], ["O", 0.0464, 0.7702, 0.5663], ["Ga", 0.0018, 0.1675, 0.142], ["O", 0.6973, 0.8085, 0.1124], ["O", 0.0415, 0.5145, 0.2488], ["Ba", 0.8709, 0.7484, 0.385], ["O", 0.4201, 0.1819, 0.542], ["O", 0.1158, 0.2725, 0.6596], ["Ga", 0.1171, 0.3587, 0.5405], ["O", 0.4569, 0.5221, 0.5933], ["O", 0.0982, 0.062, 0.4789], ["O", 0.8783, 0.6263, 0.5622], ["Ga", 0.1462, 0.9864, 0.7503], ["O", 0.9205, 0.2801, 0.2162], ["Ga", 0.0317, 0.3959, 0.972], ["Ga", 0.0026, 0.819, 0.7029], ["O", 0.9942, 0.2469, 0.998], ["O", 0.0878, 0.8388, 0.3336], ["O", 0.9064, 0.6672, 0.9842], ["O", 0.0341, 0.4843, 0.5538]]}, "structure_after_r2scan": {"lattice_angstrom": [[12.109, 0.061, 0.14], [0.061, 12.149, -0.249], [0.14, -0.249, 12.234]], "sites_fractional": [["Ga", 0.2436, 0.0608, 0.1623], ["Ga", 0.1296, 0.1733, 0.3717], ["Ga", 0.6574, 0.8914, 0.0043], ["Ba", 0.8528, 0.2602, 0.7853], ["Ga", 0.4086, 0.1617, 0.2905], ["O", 0.1098, 0.5027, 0.0424], ["O", 0.9746, 0.4431, 0.8416], ["O", 0.111, 0.8511, 0.8001], ["O", 0.0458, 0.0961, 0.2683], ["Ga", 0.3168, 0.3992, 0.3591], ["O", 0.0999, 0.7142, 0.1119], ["Ga", 0.9861, 0.5975, 0.1163], ["O", 0.3013, 0.5531, 0.134], ["O", 0.6782, 0.3772, 0.1475], ["Ga", 0.974, 0.3972, 0.3149], ["Ga", 0.2164, 0.324, 0.7597], ["O", 0.3918, 0.112, 0.1416], ["Ga", 0.5247, 0.7256, 0.8669], ["O", 0.9033, 0.4583, 0.0636], ["Ga", 0.3744, 0.6203, 0.2483], ["O", 0.2024, 0.9242, 0.1259], ["O", 0.1739, 0.3242, 0.9086], ["O", 0.6399, 0.0428, 0.5229], ["O", 0.5273, 0.2157, 0.9874], ["O", 0.0626, 0.3056, 0.4074], ["O", 0.0297, 0.6557, 0.7518], ["Ga", 0.183, 0.7989, 0.2059], ["O", 0.4338, 0.3065, 0.3155], ["Ga", 0.0371, 0.975, 0.3583], ["O", 0.6864, 0.8516, 0.3784], ["O", 0.4416, 0.6837, 0.9808], ["O", 0.514, 0.9407, 0.0161], ["Ga", 0.9333, 0.5876, 0.8433], ["O", 0.006, 0.9824, 0.6706], ["O", 0.1591, 0.1629, 0.092], ["O", 0.3796, 0.5344, 0.3656], ["O", 0.1111, 0.0612, 0.8757], ["O", 0.4708, 0.8605, 0.5295], ["Ga", 0.6858, 0.529, 0.865], ["Ga", 0.9568, 0.0566, 0.5537], ["O", 0.7942, 0.5908, 0.7829], ["Ga", 0.7836, 0.0895, 0.0316], ["Ga", 0.126, 0.1878, 0.9449], ["Ga", 0.5267, 0.6349, 0.6551], ["Ga", 0.3082, 0.5087, 0.6007], ["Ga", 0.6228, 0.8851, 0.5078], ["Ba", 0.5262, 0.8528, 0.2379], ["Ba", 0.2522, 0.8238, 0.4978], ["Ga", 0.0724, 0.6241, 0.6058], ["O", 0.8631, 0.6577, 0.1903], ["O", 0.6483, 0.8105, 0.869], ["O", 0.6826, 0.382, 0.8734], ["O", 0.2583, 0.3945, 0.5028], ["Ba", 0.6083, 0.4465, 0.3401], ["O", 0.7846, 0.9568, 0.9448], ["O", 0.5152, 0.0739, 0.3399], ["Ga", 0.7442, 0.262, 0.5525], ["Ba", 0.0121, 0.8883, 0.9952], ["O", 0.7527, 0.057, 0.7638], ["O", 0.4878, 0.0363, 0.7228], ["O", 0.2218, 0.3657, 0.2457], ["O", 0.7858, 0.3951, 0.6129], ["Ba", 0.2342, 0.6341, 0.9166], ["Ba", 0.4993, 0.3564, 0.7467], ["O", 0.5626, 0.5856, 0.7964], ["Ga", 0.6237, 0.3325, 0.0083], ["Ga", 0.7457, 0.9106, 0.7895], ["O", 0.4475, 0.7566, 0.7384], ["O", 0.8504, 0.447, 0.3878], ["O", 0.5212, 0.6265, 0.2015], ["O", 0.7725, 0.2365, 0.0046], ["Ga", 0.5437, 0.1503, 0.4726], ["O", 0.9057, 0.9666, 0.434], ["Ga", 0.485, 0.8891, 0.6782], ["O", 0.9079, 0.0587, 0.1075], ["Ga", 0.1735, 0.4906, 0.1815], ["Ga", 0.7817, 0.6821, 0.0709], ["O", 0.6436, 0.8913, 0.6643], ["Ga", 0.8728, 0.4813, 0.5331], ["Ga", 0.5253, 0.086, 0.0557], ["O", 0.6557, 0.2496, 0.4318], ["O", 0.848, 0.8093, 0.7277], ["Ga", 0.3632, 0.1124, 0.6689], ["O", 0.662, 0.0615, 0.1221], ["Ba", 0.3446, 0.3205, 0.0576], ["Ba", 0.7532, 0.0675, 0.3201], ["O", 0.673, 0.5995, 0.0023], ["Ga", 0.636, 0.0749, 0.6762], ["O", 0.2794, 0.4601, 0.7424], ["Ga", 0.8225, 0.3441, 0.1113], ["O", 0.6505, 0.6793, 0.5888], ["O", 0.261, 0.1198, 0.3095], ["O", 0.5027, 0.4405, 0.0069], ["O", 0.2681, 0.9944, 0.6627], ["Ga", 0.7768, 0.6839, 0.6665], ["O", 0.329, 0.2221, 0.771], ["O", 0.6442, 0.2257, 0.6632], ["Ga", 0.5248, 0.5816, 0.0568], ["O", 0.2242, 0.6299, 0.585], ["O", 0.3135, 0.76, 0.2738], ["O", 0.8722, 0.1792, 0.5632], ["O", 0.0468, 0.767, 0.5618], ["Ga", 0.0021, 0.1713, 0.1409], ["O", 0.7027, 0.8064, 0.1121], ["O", 0.042, 0.5205, 0.2561], ["Ba", 0.8823, 0.7442, 0.3857], ["O", 0.4187, 0.1825, 0.5499], ["O", 0.1112, 0.279, 0.6637], ["Ga", 0.113, 0.3587, 0.5436], ["O", 0.4583, 0.5185, 0.5944], ["O", 0.0971, 0.0678, 0.4733], ["O", 0.8712, 0.6297, 0.5597], ["Ga", 0.1422, 0.9889, 0.7465], ["O", 0.9212, 0.2872, 0.2159], ["Ga", 0.0223, 0.3983, 0.9722], ["Ga", 0.0015, 0.8194, 0.6997], ["O", 0.9926, 0.249, 0.9993], ["O", 0.0952, 0.8421, 0.3273], ["O", 0.9151, 0.6681, 0.9776], ["O", 0.0286, 0.4847, 0.5538]]}, "run_times": ["r²SCAN and HSE06 on the channel's crystal in our DFT code (8 atoms): 8 s on 16 vCPUs (Intel Xeon).", "melt, quench and vibrations of the glass with PET-MAD, 6 runs (120 atoms): 3,152 to 3,788 s each on 4 vCPUs (AMD EPYC).", "r²SCAN relaxation of the glass in our DFT code, 6 runs (120 atoms): 149 to 359 s each on 16 vCPUs (AMD EPYC, Intel Xeon).", "levels of the glass in our DFT code, once with HSE06 and twice with dielectric-dependent PBE0, 6 runs (120 atoms): 638 to 906 s each on 16 vCPUs (AMD EPYC, Intel Xeon).", "melt and quench of the insulator on the channel with PET-MAD, 10 runs (288 atoms): 1,156 to 4,419 s each on 16 vCPUs (AMD EPYC).", "r²SCAN relaxation of the stack in our DFT code, 10 runs (384 atoms): 206 to 822 s each on 16 vCPUs (Intel Xeon)."]}